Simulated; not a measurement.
{"formula": "La6CoRh2Ir", "space_group": "R3", "property": "relaxed structure and formation energy", "method": {"name": "r²SCAN", "program": "dft", "known_error": "On alloys and other crystals with few anions or none in our tests, it missed measured formation enthalpies by 0.05 eV per atom and volumes by 1.5% on average. Its competing phases and elements may have used any of our builds. Put on one zero, their energies agreed within 0.13 meV per atom in nine of ten, but about one magnetic run in fifty ended in another state."}, "notes": ["A learned potential took the relaxation's first steps, and DFT finished it. No distortion of lower symmetry was looked for, except any that an order of spins or orbitals brings, so the crystal may be unstable against one.", "The values with spin–orbit coupling rest on a further run, with no atom moved. All the others leave it out.", "The hull is built from a list of measured and predicted phases of these elements, in the same method. Most of those were relaxed by a learned potential and then loosely by DFT, which in a few left the potential's cell as it was.", "In our tests the cohesive energies of 22 transition metals missed by 0.4 eV per atom on average, and a compound carries its elements' errors in proportion.", "The states at the Fermi level are averaged over about 0.1 eV.", "A label such as La1 counts that element's sites, in the structure's order.", "The formation energy is relative to double hcp La, ferromagnetic fcc Co (lower in r²SCAN than its usual form), fcc Rh and fcc Ir.", "Our list of phases has no other structure of this formula, so none was compared.", "r²SCAN puts the magnetic metals Cr, Fe and Co too low in energy beside many of their compounds, so one that has been made can seem unstable, most of all where that element is among its competing phases. In our tests, the formation energies of CoSb, Co₂P, Zr₂Co, HfCo₂, FeGe, FeSi and Cr₃Si lay about 0.1 to 0.2 eV per atom above measured ones, but those of Pt's alloys with Cr or Fe (CrPt₃, FePt, FePt₃ and Fe₃Pt) lay about as far below."], "values": {"formation_energy_eV_per_atom": -0.495, "energy_above_hull_meV_per_atom": 80, "cohesive_energy_eV_per_atom": 5.13, "band_gap_eV": 0.0, "states_at_fermi_level_per_eV_per_atom": 0.49, "unenhanced_sommerfeld_coefficient_mJ_per_K2_per_mol_of_atoms": 1.15, "density_g_per_cm3": 7.41, "volume_Å3_per_atom": 28.92, "magnetic_order": "none", "formation_energy_with_spin_orbit_eV_per_atom": -0.485, "band_gap_with_spin_orbit_eV": 0.0, "states_at_fermi_level_with_spin_orbit_per_eV_per_atom": 0.49, "dimensions_of_bonding": 3, "is_polar": true, "nearest_neighbours_Å": {"La–Co": 2.79, "La–Rh": 2.86, "La–Ir": 2.9}, "neighbours": {"La1": "2 Rh at 2.86 and 2.95 Å, 1 Ir at 2.90 Å, 1 Co at 2.90 Å and 12 La at 3.98 to 4.20 Å", "La2": "1 Co at 2.79 Å, 2 Rh at 2.86 and 2.95 Å, 1 Ir at 2.92 Å and 12 La at 3.98 to 4.18 Å", "Co": "6 La (3 at 2.79 and 3 at 2.90 Å) and 1 Rh at 3.10 Å", "Rh1": "6 La (3 at 2.86 and 3 at 2.95 Å) and 1 Co at 3.10 Å", "Rh2": "6 La (3 at 2.86 and 3 at 2.95 Å) and 1 Ir at 3.14 Å", "Ir": "6 La (3 at 2.90 and 3 at 2.92 Å) and 1 Rh at 3.14 Å"}, "lowest_mixture_of_other_formulas": [{"formula": "La5Rh3", "space_group": "P-1", "share_of_atoms": 0.4, "formation_energy_eV_per_atom": -0.67, "structure_is_from": "Alexandria"}, {"formula": "La7Ir3", "space_group": "P6_3mc", "share_of_atoms": 0.333, "formation_energy_eV_per_atom": -0.635, "structure_is_from": "the Materials Project"}, {"formula": "La7Rh3", "space_group": "P6_3mc", "share_of_atoms": 0.167, "formation_energy_eV_per_atom": -0.572, "structure_is_from": "the Materials Project"}, {"formula": "Co", "share_of_atoms": 0.1}], "energy_above_that_mixture_meV_per_atom": 80}, "structure": {"cell": {"a": 7.153, "c": 19.581}, "sites": [["La", "9b", -0.0006, 0.3235, 0], ["La", "9b", 0.0015, 0.6632, 0.832], ["Co", "3a", 0, 0, 0.0893], ["Rh", "3a", 0, 0, 0.2475], ["Rh", "3a", 0, 0, 0.7453], ["Ir", "3a", 0, 0, 0.585]], "relaxed_in": "r²SCAN", "before_relaxation": {"source": "a calculated one from the Alexandria database", "space_group": "R3", "cell": {"a": 7.168, "c": 19.658}, "sites": [["La", "9b", 0.0003, 0.3238, 0], ["La", "9b", 0.0004, 0.6627, 0.832], ["Co", "3a", 0, 0, 0.0879], ["Rh", "3a", 0, 0, 0.248], ["Rh", "3a", 0, 0, 0.7461], ["Ir", "3a", 0, 0, 0.5851]]}}, "notes_on_the_results": {"notes": ["No lower state came from starting with parallel spins."]}, "run_times": {"relaxation_and_ground_state": ["The learned potential PET-OMat, first guess at the structure, which DFT may not use (10 atoms): 9 s on 4 vCPUs (Intel Xeon).", "r²SCAN single point, 4 runs (10 atoms): from 17 s (5×5×5 k-mesh, light settings) to 70 s (50 k-points, spin-polarised) on 4 vCPUs (AMD EPYC), summing to 3.2 min.", "r²SCAN single point (10 atoms, 7×7×7 k-mesh): 20 s on 16 vCPUs (AMD EPYC).", "r²SCAN relaxation (10 atoms, 162 k-points, 5 steps): 19 s on 16 vCPUs (AMD EPYC).", "r²SCAN single point with band energies (10 atoms, 196 k-points, bands at 145 k-points): 31 s on 16 vCPUs (AMD EPYC).", "r²SCAN single point with density of states (10 atoms, 4×4×4 k-mesh, 8×8×8 k-mesh for the density of states): 15 s on 16 vCPUs (AMD EPYC).", "r²SCAN+SOC single point with density of states (10 atoms, 4×4×4 k-mesh, 8×8×8 k-mesh for the density of states): 74 s on 16 vCPUs (AMD EPYC).", "Together these used 56 vCPU-minutes."]}}